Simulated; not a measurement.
{"formula": "C12H16N4NiO4S", "space_group": "C2/c", "property": "band gap and magnetic moments under pressure", "method": {"name": "r²SCAN+rVV10, from cells of slightly less and more volume with the shape and atoms relaxed, at 0 K", "program": "dft", "known_error": "In our tests of r²SCAN on nine mostly stiff crystals without moments, the gap's dE/d ln V was on average 1.0 eV from the measured one and its dE/dP 7 meV per GPa, though a soft crystal's error per GPa can be many times that, and those tests say nothing of a magnet's slopes."}, "notes": ["Its molecules, chains or layers are only weakly bound to one another, so the modulus, and any slope per GPa, is rough.", "The remaining notes are on the crystal's structure and ground state.", "Without a U, the gap in r²SCAN+rVV10 of a compound with moments on an open d shell can be several times too narrow.", "r²SCAN+rVV10 can choose the wrong magnetic order, or give one to a crystal that really has none."], "caution": "Some of these results are doubtful; see the notes after them.", "values": {"gap_slope_with_pressure_meV_per_GPa": -63.2, "gap_slope_with_log_volume_eV": 1.04, "least_direct_gap_slope_with_log_volume_eV": 0.17, "log_moment_slope_with_log_volume": 0.0, "hydrostatic_bulk_modulus_GPa": 16.5}, "structure": {"cell": {"a": 24.624, "b": 6.065, "c": 10.43, "beta": 114.48}, "sites": [["N", "8f", 0.0642, 0.2459, 0.0106], ["N", "8f", 0.0745, 0.0987, 0.6772], ["H", "8f", 0.0584, 0.3401, 0.925], ["H", "8f", 0.0613, 0.347, 0.0866], ["H", "8f", 0.0719, 0.2596, 0.7026], ["H", "8f", 0.0752, 0.0047, 0.7592], ["H", "8f", 0.1587, 0.3144, 0.9464], ["H", "8f", 0.1752, 0.3441, 0.7412], ["H", "8f", 0.2449, 0.0591, 0.0066], ["H", "8f", 0.2537, 0.2685, 0.6572], ["Ni", "4a", 0, 0, 0], ["C", "8f", 0.1193, 0.1279, 0.0592], ["C", "8f", 0.1244, 0.056, 0.6444], ["C", "8f", 0.1634, 0.1711, 0.0125], ["C", "8f", 0.1725, 0.1978, 0.6791], ["C", "8f", 0.2115, 0.0277, 0.0467], ["C", "8f", 0.2163, 0.1565, 0.63], ["O", "8f", 0.0309, 0.1867, 0.3762], ["O", "8f", 0.0457, 0.4661, 0.2317], ["S", "4e", 0, 0.3275, 0.25]], "relaxed_in": "r²SCAN+rVV10", "starting_structure": "a measured one from the Crystallography Open Database"}, "ground_state": {"method": "r²SCAN+rVV10", "program": "dft", "energy_above_hull_meV_per_atom": 155, "band_gap_eV": 2.91, "magnetic_order": "ferromagnetic", "kind_of_order_is_decided_in_this_method": false}, "notes_on_the_results": {"notes": ["With 2% less and more volume (steps of 0.02 in ln V), and the shape and atoms relaxed, in the same magnetic order, the pressure changes by +0.36 and −0.30 GPa, which is a bulk modulus of 16.5 GPa. Each 1% of volume changes a by 0.32%, b by 0.34% and c by 0.12%, and the angles too.", "The r²SCAN+rVV10 gap changes by −22 meV when squeezed and by +19 meV when stretched, so dE/d ln V is 1.04 eV and dE/dP is −63.2 meV per GPa.", "The least direct gap changes by −4 meV when squeezed and by +3 meV when stretched, so its dE/d ln V is 0.17 eV and its dE/dP is −10.4 meV per GPa.", "The integral of the spin density's size, which is 0.06 μB per atom, changes by 0.00% when squeezed and by 0.00% when stretched, so d ln m/d ln V is 0.00. The net moment doesn't change.", "A slope of under 1 eV in the volume is within the method's error, so even its sign is unsure.", "The remaining notes are on the crystal's structure and ground state.", "The magnetic order is undecided, since the lowest states are too close to rank with confidence.", "The gap depends on the order: in r²SCAN+rVV10 and on the same k-points, another state, with opposed spins and no net moment, has a gap that is 0.12 eV wider."]}, "run_times": {"this_property": ["r²SCAN+rVV10 relaxation in a fixed cell, 9 runs (76 atoms, 60 k-points, spin-polarised): from 37 s (2 steps) to 6.7 min (7 steps) on 16 vCPUs, summing to 21 min.", "r²SCAN+rVV10 single point with band energies, 3 runs (76 atoms, 60 k-points, bands at 27 k-points, spin-polarised): 31 to 84 s each on 16 vCPUs, summing to 3.2 min.", "Together these used 6.5 vCPU-hours."]}}